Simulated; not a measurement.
{"formula": "BaW2TeO9", "space_group": "P2_1", "property": "elastic stiffness", "method": {"name": "r²SCAN, from the stresses under strains of about 1% with the atoms relaxed, at 0 K", "program": "dft", "known_error": "In our tests of r²SCAN on semiconductors and insulators without moments, the bulk modulus was typically 6% from the measured one (167 crystals), and the shear modulus 4%, mostly too high (57)."}, "notes": ["The constants are the independent ones, in Voigt's notation, with x along a and y in the plane of a and b.", "The first three moduli are a polycrystal's, as Hill's means of Reuss's and Voigt's bounds, and they give the sound speeds and the Debye temperature. The hydrostatic bulk modulus is a single crystal's, in the limit of zero pressure. The minimum conductivity is Cahill's estimate of what vibrations alone would carry in the same solid fully disordered, at high temperature, and isn't the crystal's.", "An elastically stable crystal can still have unstable vibrations.", "The values leave out spin–orbit coupling.", "The remaining notes are on the crystal's structure and ground state.", "A real form can lie above another if it is made at high pressure or temperature. DFT can also misrank two forms, as r²SCAN puts rutile above anatase, and hcp Co above bcc.", "In a wide-gap oxide of Ti, V, Nb, Ta, Mo or W, the gap in r²SCAN is typically 0 to 15% below the measured edge of absorption, by our tests."], "caution": "The crystal's structure or ground state is in some doubt; see the notes after the results.", "values": {"bulk_modulus_GPa": 63.8, "shear_modulus_GPa": 35.3, "young_modulus_GPa": 89.5, "poisson_ratio": 0.27, "elastically_stable": true, "elastic_constants_GPa": {"C11": 87.5, "C12": 41.0, "C13": 31.7, "C22": 142, "C23": 50.3, "C33": 118, "C44": 40.7, "C55": 30.9, "C66": 33.0, "C15": 0.8, "C25": 0.5, "C35": -0.6, "C46": -2.9}, "density_g_per_cm3": 7.02, "hydrostatic_bulk_modulus_GPa": 61.8, "bulk_modulus_bounds_GPa": [61.8, 65.8], "shear_modulus_bounds_GPa": [34.9, 35.8], "universal_anisotropy_index": 0.2, "bulk_over_shear_modulus": 1.81, "young_moduli_along_x_y_z_GPa": [72.7, 111, 95.7], "linear_compressibilities_along_x_y_z_per_TPa": [8.25, 2.88, 5.05], "longitudinal_sound_speed_km_per_s": 3.98, "transverse_sound_speed_km_per_s": 2.24, "mean_sound_speed_km_per_s": 2.5, "debye_temperature_K": 307, "minimum_lattice_thermal_conductivity_W_per_m_K": 0.81}, "structure": {"cell": {"a": 5.518, "b": 7.471, "c": 8.914, "beta": 90.38}, "sites": [["Ba", "2a", 0.2339, 0, 0.4372], ["W", "2a", 0.2797, 0.5201, 0.2638], ["W", "2a", 0.2777, 0.6985, 0.8243], ["Te", "2a", 0.1231, 0.2588, 0.9134], ["O", "2a", 0.0117, 0.144, 0.7037], ["O", "2a", 0.0399, 0.4813, 0.8289], ["O", "2a", 0.0494, 0.3413, 0.1254], ["O", "2a", 0.2074, 0.6779, 0.0564], ["O", "2a", 0.2123, 0.7195, 0.6314], ["O", "2a", 0.2692, 0.3719, 0.416], ["O", "2a", 0.4668, 0.9047, 0.8562], ["O", "2a", 0.4826, 0.0463, 0.1712], ["O", "2a", 0.478, 0.6844, 0.3334]], "relaxed_in": "r²SCAN", "starting_structure": "a measured one from the Crystallography Open Database"}, "ground_state": {"method": "r²SCAN", "program": "dft", "energy_above_hull_meV_per_atom": 8, "magnetic_order": "none"}, "notes_on_the_results": {"notes": ["The remaining notes are on the crystal's structure and ground state.", "The crystal lies 8 meV per atom above another structure of this formula, in space group Pnma."]}, "run_times": {"this_property": ["r²SCAN relaxation in a fixed cell for the elastic constants, 9 runs (26 atoms, 48 k-points): from 34 s (4 steps) to 93 s (8 steps) on 16 vCPUs (AMD EPYC), summing to 9.5 min."]}}